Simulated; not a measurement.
{"film": "amorphous InGaZnO₄ of low density (5.24 g/cm³)", "defect": "an oxygen vacancy", "method": "Plane-wave PAW DFT in VASP 6.6.1, with the potentials In_d, Ga_d_GW, Zn, O and H, at 450 eV, in a periodic amorphous cell of about 72 metal atoms, made self-consistent at the one k-point (¼, ¼, ¼). Each run begins with a rough one in PBEsol, which in a charged cell gives a BRMIX warning, as it starts from neutral atoms. Every run is a single point at a structure that r²SCAN relaxed in our DFT code, in a cell that a learned potential had quenched. A defect's structure is a minimum from a search about one site. It needn't be the lowest there, nor its charge the stable one. The cell has one defect for about 100 O, and a uniform background cancels any charge. Its O are matched to the perfect film's by the least movement, which also names any vacant site, and a distance from the defect is from the nearest of that site and its H. The O K edge is the absorption of X-rays by one O's 1s electron, in the dipole approximation, as the mean of three polarisations. The cell is made self-consistent, without spin, with a whole 1s electron or half of one taken from that O and from the cell, in the meta-GGA r²SCAN or LAK. With that density held, the empty levels are found at four special k-points. A line's energy is its level, plus the cost in total energy of the whole hole in the same functional, plus one constant for each method, which puts crystalline ZnO's highest peak at 537.6 eV, the median of seven published spectra, which span 1.1 eV. Lines are Gaussians, 1 eV wide at half height, and there are no vibrations or excitations of a second electron. Everything is for 528 to 548 eV. The edge is where the cross-section first reaches 0.25 Mb, the mean energy is weighted by it, and a peak is a maximum that stands out by 3% of the highest. An initial-state shift is the depth of r²SCAN's 1s level with no hole, less the mean in the perfect cell. For that, the levels of the half of the atoms that lie furthest from the defect are aligned with the perfect cell's. The O is the hydroxyl's, or at a vacancy the one within 4 Å whose level the vacancy changes most, up or down. It's compared with the O at the same site of the perfect film. A film's spectrum would be the mean over all its O. The initial-state shifts aren't corrected for the charged defect's periodic images or background. In, Ga and Zn count as bonded to O within 2.65, 2.35 and 2.5 Å, and to H within 2.45, 2.2 and 2.25, and H to O within 1.3.", "film's_making": "The film is modelled by 8 cubic, periodic and stoichiometric cells of 168 atoms, with no surface and no hydrogen of their own. A learned potential cooled each from a melt, at 10 K/ps from 1,900 to 700 K, in a swollen box that it then released, which left it less dense, with wider voids. r²SCAN relaxed the cells to zero pressure, though a cube keeps a shear stress of about 1 GPa, and aged them: it put a vacancy (neutral, and +2) or a proton at each O, or a hydride beside each metal atom, relaxed, undid that and relaxed again, and kept any form that was over 0.04 eV lower with no O–O or metal–metal bond. A wider search can still find lower ones. A sputtered or ALD film isn't made so, and its structure may differ.", "known_errors": "At three sites in r²SCAN with a whole hole, a 3×3×3 mesh in place of the four k-points changed the cross-section by 1% on average, and moved the edge and peaks by at most 0.1 eV, though a faint peak can come or go. No larger cell was tried, and no second code has repeated a spectrum.", "lab_check": "Six measured peaks of crystalline β-Ga₂O₃, In₂O₃ and Mg(OH)₂ were compared with our nearest ones. On the scale that we had fixed beforehand, from the highest peaks of ZnO and MgO, r²SCAN's with a whole hole were 1.0 eV off on average, or 30% of the peaks' spacing, which misses our bar of 15%. That matched different peaks of MgO, so after seeing the spectra we set the scale here on ZnO alone. On it the miss is 0.5 eV (15%) with a whole hole in either functional, which is no fresh test. Half a hole does as well on the oxides, but gives no separate first peak in the hydroxide. The heights weren't checked, and we found no measured spectrum of a film like these or of a defect.", "series": "O K edges: oxygen vacancies in amorphous InGaZnO₄ of low density (5.24 g/cm³)", "cell": {"name": "cell 6, site 159", "atoms_with_no_defect": "In24 Ga24 Zn24 O96", "side_Å": 13.49, "film's_density_g/cm³": 5.24}, "charge": "+2", "metals_about_the_vacant_site_in_the_perfect_film": "In2Ga", "atoms_within_4_Å_of_the_defect_or_described_below,_by_their_numbers_in_this_cell,_xyz_in_Å": "the vacant site: 0.00 0.00 0.00; In 19: 2.10 0.20 1.05; O 115: 1.91 1.04 -0.93; Ga 46: -1.76 -1.68 0.50; In 9: 1.07 -0.46 -2.27; O 79: 2.18 -1.67 0.09; O 152: 0.96 -0.29 2.75; O 154: -2.39 -1.34 -1.09; O 124: 0.22 -2.32 -1.92; O 129: -0.52 -2.93 0.77; O 76: -2.10 -0.97 2.09; O 119: -0.40 0.75 -3.00; Ga 44: 0.99 -3.01 -0.41; O 149: 1.71 2.29 1.61; In 5: 1.35 3.13 -0.42; O 159: -0.67 3.46 -0.98; Zn 60: -1.62 -2.30 -2.62", "O": "atom 154", "is": "the most changed O within 4 Å", "neighbours_(and_how_many_O_each_metal_has)": "Ga at 1.75 Å (3 O), Ga at 1.90 Å (4 O), Zn at 1.96 Å (4 O)", "from_the_defect_Å": 2.95, "in_the_perfect_film": "Ga at 1.83 Å (4 O), Ga at 1.85 Å (4 O), Zn at 1.94 Å (4 O)", "moved_from_there_Å": 0.16, "initial-state_shift_in_r²SCAN_eV": 1.11, "of_which_the_change_from_the_perfect_film_eV": 1.18, "absorption_in_the_perfect_film": {"cross-section_in_Mb_at_every_0.5_eV_from_528_eV": {"r²SCAN, whole hole": "0.00 0.00 0.00 0.00 0.00 0.00 0.01 0.03 0.07 0.16 0.31 0.53 0.82 0.95 0.94 0.97 1.10 1.23 1.17 1.03 0.93 0.83 0.67 0.55 0.53 0.50 0.44 0.41 0.41 0.40 0.39 0.38 0.35 0.34 0.34 0.34 0.31 0.30 0.30 0.30 0.30", "r²SCAN, half a hole": "0.00 0.00 0.00 0.00 0.00 0.01 0.02 0.05 0.09 0.14 0.23 0.41 0.63 0.69 0.68 0.77 1.02 1.30 1.38 1.29 1.24 1.14 0.93 0.81 0.80 0.73 0.65 0.61 0.56 0.55 0.53 0.46 0.43 0.44 0.42 0.38 0.36 0.35 0.36 0.35 0.34", "LAK, whole hole": "0.00 0.00 0.00 0.00 0.00 0.00 0.01 0.04 0.10 0.21 0.38 0.60 0.79 0.83 0.85 0.97 1.17 1.27 1.16 0.99 0.86 0.74 0.59 0.50 0.49 0.46 0.41 0.40 0.42 0.40 0.39 0.37 0.35 0.34 0.33 0.32 0.30 0.29 0.29 0.29 0.30"}, "peaks_in_eV_(and_Mb)": {"r²SCAN, whole hole": "536.6 (1.23)", "r²SCAN, half a hole": "536.9 (1.38)", "LAK, whole hole": "536.5 (1.27)"}, "edge_eV": {"r²SCAN, whole hole": 532.84, "r²SCAN, half a hole": 533.08, "LAK, whole hole": 532.64}, "mean_energy_eV": {"r²SCAN, whole hole": 538.7, "r²SCAN, half a hole": 539.24, "LAK, whole hole": 538.62}}, "absorption_with_the_defect": {"cross-section_in_Mb_at_every_0.5_eV_from_528_eV": {"r²SCAN, whole hole": "0.00 0.00 0.00 0.00 0.00 0.01 0.09 0.38 0.48 0.37 0.58 0.78 0.65 0.50 0.60 0.71 0.65 0.66 0.87 1.03 1.02 0.95 0.88 0.74 0.60 0.56 0.55 0.46 0.38 0.37 0.38 0.39 0.38 0.35 0.34 0.33 0.33 0.35 0.35 0.35 0.34", "r²SCAN, half a hole": "0.00 0.00 0.00 0.00 0.00 0.00 0.05 0.19 0.34 0.47 0.67 0.86 0.69 0.51 0.55 0.58 0.57 0.68 0.94 1.06 1.06 1.10 1.11 1.01 0.89 0.87 0.78 0.62 0.52 0.50 0.50 0.49 0.46 0.43 0.40 0.40 0.40 0.39 0.38 0.38 0.37", "LAK, whole hole": "0.00 0.00 0.00 0.00 0.00 0.03 0.22 0.48 0.39 0.49 0.70 0.63 0.48 0.43 0.56 0.65 0.64 0.72 0.94 1.02 0.97 0.91 0.81 0.66 0.59 0.57 0.51 0.42 0.36 0.36 0.38 0.38 0.36 0.34 0.33 0.32 0.33 0.34 0.34 0.34 0.33"}, "peaks_in_eV_(and_Mb)": {"r²SCAN, whole hole": "531.8 (0.51), 533.5 (0.78), 535.5 (0.71), 537.6 (1.04)", "r²SCAN, half a hole": "533.5 (0.86), 538.8 (1.12)", "LAK, whole hole": "531.6 (0.49), 533.1 (0.71), 537.4 (1.02)"}, "edge_eV": {"r²SCAN, whole hole": 531.31, "r²SCAN, half a hole": 531.67, "LAK, whole hole": 531.05}, "mean_energy_eV": {"r²SCAN, whole hole": 538.7, "r²SCAN, half a hole": 539.12, "LAK, whole hole": 538.6}}, "change_from_the_perfect_film_eV": {"edge": {"r²SCAN, whole hole": -1.53, "r²SCAN, half a hole": -1.41, "LAK, whole hole": -1.59}, "mean energy": {"r²SCAN, whole hole": 0.0, "r²SCAN, half a hole": -0.12, "LAK, whole hole": -0.02}}, "run_times": ["r²SCAN ground state, with core levels and field gradients, in VASP, 2 runs (167 to 168 atoms): 827 to 922 s each on 16 vCPUs (AMD EPYC).", "r²SCAN single point with a core hole, and its absorption at that density, in VASP, 2 runs (167 to 168 atoms): 2,591 to 2,734 s each on 16 vCPUs (Intel Xeon).", "r²SCAN single point with half a core hole, and its absorption at that density, in VASP, 2 runs (167 to 168 atoms): 2,514 to 3,026 s each on 16 vCPUs (AMD EPYC, Intel Xeon).", "LAK single point with a core hole, and its absorption at that density, in VASP, 2 runs (167 to 168 atoms): 3,245 to 3,267 s each on 16 vCPUs (AMD EPYC).", "LAK ground state, with core levels and field gradients, in VASP, 2 runs (167 to 168 atoms): 783 to 901 s each on 16 vCPUs (AMD EPYC)."]}